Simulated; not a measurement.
{"formula": "AlPO4", "space_group": "P3_121", "property": "point defect", "of": {"defect": "Cl on O's site", "site": ["O", "6c", 0.1557, 0.7413, 0.7833]}, "method": {"name": "r²SCAN supercell at one k-point, searched from several starting structures in PBEsol, corrected for its size, and set against HSE06's band edges", "program": "VASP 6.6.1, with our DFT code for the band edges and the permittivity, and pydefect 0.10.1 for the correction"}, "notes": ["The remaining notes are on the crystal's structure and ground state.", "The gap in r²SCAN is typically 20 to 30% too narrow, by our tests."], "caution": "Some of these results are doubtful; see the notes after them.", "structure": {"cell": {"a": 4.952, "c": 10.972}, "sites": [["Al", "3a", 0.4658, 0, "1/3"], ["P", "3b", 0.4659, 0, "5/6"], ["O", "6c", 0.1229, 0.7069, 0.2694], ["O", "6c", 0.1557, 0.7413, 0.7833]], "relaxed_in": "r²SCAN", "starting_structure": "a measured one from the Crystallography Open Database"}, "values": {"host_band_gap_eV": 7.71, "stable_charges": [1, -1], "transition_levels": [{"charges": "+1/-1", "above_valence_band_eV": 5.07, "below_conduction_band_eV": 2.64}], "formation_energy_with_fermi_level_at_valence_band_top_eV": {"+1": -2.42, "0": 2.9, "-1": 7.72}, "formation_energy_with_fermi_level_in_mid_gap_eV": 1.44, "growth_for_these_energies": {"favours_the_defect": "most", "chemical_potentials_from_elements_at_0_K_eV": {"Cl": -1.2, "O": -3.41}, "in_equilibrium_with": ["Cl₂ gas at 1000 K and 1 bar", "elemental P", "solid AlCl₃ from the Materials Project"]}, "capture_of_a_carrier": {"charge_before": -1, "captures": "hole", "zero_phonon_line_eV": 4.82, "relaxation_energy_eV": 2.62, "mean_phonon_energy_meV": 48, "huang_rhys_factor": null, "classical_barrier_to_nonradiative_capture_eV": 0.46, "emission_peak_if_radiative_eV": 2.2, "emission_width_at_300_K_eV": 0.98}}, "ground_state": {"method": "r²SCAN", "program": "our DFT code", "energy_above_hull_meV_per_atom": 0, "magnetic_order": "none"}, "notes_on_the_results": {"notes": ["Charges from +1 to −1 were calculated, in a supercell of 72 atoms whose images lie 9.9 Å apart. There, at one mean-value k-point, away from Γ, VASP relaxed 13 defect structures with PBEsol, and then, with r²SCAN, the best at each charge that the defect held. A relaxation stops, often at its first step in the second functional, once it is predicted to gain under 4 meV more in the first or 8 meV in the second, and that gain is counted. One that runs out of steps may have up to 50 meV left. The size correction (after Kumagai and Oba) uses a static permittivity of 4.5. Of two sites it is on the one that is lowest at a charge of +1, by 0.11 eV in PBEsol. Its other charges were started only there, and on another site its levels may differ.", "Aligned by the mean electrostatic potential, HSE06's valence-band top lies 0.88 eV below r²SCAN's, and its conduction-band bottom 0.31 eV above r²SCAN's, whose gap is 6.53 eV with the supercell's settings. Unless it is said below, a deep level stays put while those edges move, so its depth changes by that edge's shift.", "The level (+1/−1) takes more than one electron at once (negative U), and there the charge 0 lies 0.25 eV higher.", "At a charge of +1, it has 1 P at 1.98 Å, where O had 1 P at 1.53 Å and 1 Al at 1.74 Å (of which 1 Al is now 3.10 Å away), and lies 0.4 Å off the site, and one Al atom has moved 1.4 Å away from the defect's site. At a charge of −1, it has 2 Al at 2.26 to 2.53 Å and 2 O at 2.65 to 2.74 Å, where O had 1 P at 1.53 Å and 1 Al at 1.74 Å (of which 1 P is now 2.99 Å away), and lies 1.7 Å off the site.", "At a charge of −1 the defect can capture a hole from the valence-band top, which frees 4.82 eV. The atoms then move, by 10.8 amu^½ Å in mass-weighted distance, and give 2.62 eV to phonons, so the emission peaks at 2.20 eV. Of that relaxation, 0.39 eV is the correction for the cell's size, mostly for the ions' polarisation beyond it. The motion and its forces are only those within the cell. By the forces that set off that motion, the phonons' mean energy is 48 meV, and so the Huang–Rhys factor is 54. That makes the band 0.84 eV wide at half its height in the cold, and 0.98 eV at 300 K. The two states' parabolas cross 0.46 eV up, which is the classical barrier to capture without light. Any error in HSE06's gap passes into these energies. This capture is at the level (0/−1), 4.82 eV above the valence-band top and 2.89 eV below the conduction-band bottom. That isn't among the levels above, since the state at a charge of 0 misses being stable by 0.25 eV where it comes nearest. In that state, with one unpaired electron and 81% of the atoms' spin on one P, one Cl and one O, it has 1 Al at 2.13 Å, where O had 1 P at 1.53 Å and 1 Al at 1.74 Å (of which 1 P is now 2.62 Å away), and lies 1.1 Å off the site. Stiff modes rule the phonons' mean energy, and far softer ones the atoms' motion, so that Huang–Rhys factor can't be trusted. The hole is taken from its band's edge, though by this method it first traps itself in this crystal, by 0.79 eV, which would lower the zero-phonon line by as much. In our tests in GaN, this method's emission peaks were 0.15 to 0.9 eV too low.", "At a charge of −1 at least one starting structure didn't settle, or rearranged the whole cell, and is left out.", "Cl₂ and O₂ are taken as no richer than at 1000 K and 1 bar, and all else is at 0 K. With the Fermi level less than 2.42 eV above the valence-band top its energy is below zero, so it would form until it had pushed the Fermi level back. The supercell's shape and volume were held, and the strain around this Cl reaches its images, so the formation energies may be too high or too low.", "Only the nearest neighbours are listed, so longer bonds may be left out. HSE06 often makes so wide a gap too narrow, by a few tenths of an eV or, in the widest, by over 2 eV, so levels may lie further from one edge or both than is given, and one just inside the true gap may be missed. The edges' error also passes into the formation energies of charged states, and of those with a shallow or localised carrier."], "on_the_method": {"known_error": "Twenty donors' levels were 0.15 eV from measured ones on average, but the seven deeper than 0.1 eV were 0.4 off and the worst 1.4; formation energies were 0.5 eV off for Schottky and Frenkel pairs, nearly all in halides, and a like calculation of neutral oxygen vacancies was 0.8 eV off."}}, "run_times": {"this_property": ["Our DFT code, r²SCAN single point (18 atoms, 75 k-points): 11 s on 4 vCPUs (AMD EPYC).", "Our DFT code, HSE06 single point with band energies (18 atoms, 36 k-points, bands at 1 k-point): 36 s on 16 vCPUs (AMD EPYC).", "Our DFT code, r²SCAN single point with band energies (18 atoms, 108 k-points, bands at 4 k-points): 8 s on 4 vCPUs (AMD EPYC).", "Our DFT code, r²SCAN DFPT Γ-point phonons, permittivity and Born charges with their ground state (18 atoms, 75 k-points, further k-points of its own for the field's response): 34 s on 16 vCPUs (AMD EPYC).", "pydefect, finite-size charge corrections, 12 runs: 2 s each on 4 vCPUs (AMD EPYC), summing to 24 s.", "Its runs, timed or not, include those on the perfect crystal, and any on an element, but not those behind its hull of competing phases."]}}